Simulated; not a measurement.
{"series": "La in place of the oxide's cation, in a stack of monoclinic HfO₂(010) between TiN(001) electrodes with 7.5 more O per nm², by its depth", "what_changes": "its depth", "about": "These values are gathered from the members' own records, and the series may have further members that aren't given here. A pair of members is compared in the methods that have both. The methods disagree on it if two put it in opposite orders, each by more than any stated margin, and it's otherwise too close to tell if one is within that margin. Signs are counted likewise. A percentage is null where the mean size is within the margin. Agreement between methods doesn't show that they're right.", "quantities": [{"quantity": "the formation energy at the electrode's Fermi level, with atoms from their elements, in eV", "methods_and_checks": ["Plane-wave PAW DFT, with waves that fade out about a cutoff of 510 eV and end at 561, a shifted 2×2×1 k-mesh and 0.2 eV of Gaussian smearing, extrapolated to none. The meta-GGA r²SCAN relaxed all the atoms, and so did the screened hybrid HSE06 for a defect that was put over 3.5 Å into the oxide. The other values, with the meta-GGA LAK's and the GGA PBEsol's, are single points on r²SCAN's structures. Each functional's last run had a search for lower electronic states, and a free spin unless a note says otherwise. A hybrid gives the oxide the widest gap of these, and is the least suited to the metal. Against 10 measured barriers for electrons, in stacks with stoichiometric interfaces, HSE06 was 1.34 eV off on average (42% of their size), mostly too low. That failed our check, as it did no better between like cases than predicting no change. Against 8 measured barriers for electrons, in stacks with oxidised interfaces, HSE06 was 0.80 eV off on average (25% of their size), mostly too low. That failed our check, as it did no better between like cases than predicting no change. A defect's shift of the barrier had the measured sign in 9 of 9 cases in HSE06, as a median over sites, though 7 of those medians were under 0.1 eV. No formation energy or size of a shift was checked. The cell is neutral, so any charge on the defect comes from the electrodes, whose Fermi level sets it. Every value is for this cell's 9.4 × 10¹³ defects per cm², with no correction to a lone defect. Inside the oxide that density favours smaller charges, lowers a positive defect's levels and raises a negative one's. No value has vibrations or temperature."], "members": [{"member": "3.0 Å from the electrode's outer plane at interface 1, in the monoclinic HfO₂, where Hf130 had seven O", "note": "In r²SCAN O126 and O124 have moved in a chain, so in effect one O has left its site, 2.1 Å from the electrode's outer plane at interface 1, for a place 2.7 Å away and 0.8 Å from the electrode's outer plane at interface 1. So the values are of the defect together with that rearrangement. In r²SCAN the bonding also changed over 5 Å from the defect (N99–Ti103, N100–Ti103 and O128–Hf132), which is particular to this model, and the bands' shifts include that dipole.", "HSE06": 1.49, "LAK": 2.03, "r²SCAN": 1.79, "PBEsol": 1.59}, {"member": "5.7 Å from the electrode's outer plane at interface 1, in the monoclinic HfO₂, where Hf154 had seven O", "note": "Its charge state is −1 in HSE06, LAK and r²SCAN. In HSE06 the spins of far atoms differ from the clean stack's, which adds noise to that energy.", "HSE06": 1.91, "LAK": 2.47, "r²SCAN": 2.22}, {"member": "8.5 Å from the electrode's outer plane at interface 1, in the monoclinic HfO₂, where Hf181 had seven O", "note": "Its charge state is −1 in HSE06, LAK and r²SCAN. In HSE06 the spins of far atoms differ from the clean stack's, which adds noise to that energy.", "HSE06": 1.69, "LAK": 2.21, "r²SCAN": 1.97}, {"member": "10.8 Å from the electrode's outer plane at interface 2, in the monoclinic HfO₂, where Hf206 had seven O", "note": "Its charge state is −1 in HSE06, LAK and r²SCAN. In HSE06 the spins of far atoms differ from the clean stack's, which adds noise to that energy.", "HSE06": 1.72, "LAK": 2.3, "r²SCAN": 2.01}], "agreement": {"margin": 0.05, "all methods": {"on_each_member's_sign": {"agree": 4, "disagree": 0}, "on_each_pair's_order": {"agree": 5, "disagree": 0, "too_close_to_tell": 1}}, "LAK against HSE06": {"on_each_member's_sign": {"agree": 4, "disagree": 0}, "on_each_pair's_order": {"agree": 5, "disagree": 0, "too_close_to_tell": 1}, "mean_difference": 0.55, "mean_absolute_difference_as_percent_of_the_mean_size": 32.3, "mean_absolute_difference_in_changes_between_members_as_percent_of_their_mean_size": 15.5}, "r²SCAN against HSE06": {"on_each_member's_sign": {"agree": 4, "disagree": 0}, "on_each_pair's_order": {"agree": 5, "disagree": 0, "too_close_to_tell": 1}, "mean_difference": 0.295, "mean_absolute_difference_as_percent_of_the_mean_size": 17.3, "mean_absolute_difference_in_changes_between_members_as_percent_of_their_mean_size": 7.8}}}]}